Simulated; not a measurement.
{"material": "amorphous Zr₂Al₂O₇", "defect": "Ta in place of Zr", "method": "These results are calculated by density functional theory, in the hybrid HSE06 unless a key names another functional. The film is modelled by 6 periodic cells, with no surface, which were chosen from 8 for a low energy and a wide gap. First the learned potential PET-MAD-S 1.6 quenched them from the melt at about 60 K/ps, with springs to keep hot anions from pairing. r²SCAN then aged each by keeping whichever of over 100 local disturbances lowered it, and r²SCAN+rVV10 relaxed it to zero stress. Plain r²SCAN then relaxed its atoms once more. Each site is a random Zr atom of a cell. The film only relaxes about the defect, and isn't melted or annealed with it, so an impurity that was there during growth may be bonded otherwise. Our plane-wave PAW DFT code relaxed each charge at fixed volume and spin, first in r²SCAN (500 eV) from distorted starts and from the neighbouring charges' structures, and then in HSE06 (450 eV) from the best of those, at Γ. Spin–orbit coupling and zero-point motion are left out. Charged cells have Kumagai and Oba's correction, and vertical levels that of Gake et al., both in our own code, with the film's dielectric constants from perturbation theory in r²SCAN, at Γ in one to three of its cells.", "known_error": "In our tests, mostly on vacancies, H and main-group guests in oxides and nitrides, a site's thermodynamic level in HSE06 moved by 0.05 eV in VASP at the same structures (root mean square), by 0.2 in a cell four times as large, and by 0.2 with 60% more starts, which moved a mean of six sites by 0.1. Most hardly moved, and a few by 1 eV or more. Those starts moved HSE06's vertical levels by 0.4 eV, and formation energies in both HSE06 and r²SCAN by 0.2, apart from two sites in Si₃N₄. Where we compared them, HSE06's gaps of such cells lay from about 1.5 eV under measured ones (SiO₂ and AlN) to about 1 over (Nb₂O₅), so whether a level near an edge is in a real film's gap isn't settled.", "check_against_measurements": "In HSE06, eleven vertical levels in amorphous oxides were 0.9 eV from measured absorption, photoemission and detrapping energies (root mean square), which misses our bar of 0.6, though an absorption also has the attraction that these leave out. The error in a change was 1.2 eV, against 2.1 for predicting none. HSE06's thermodynamic levels in two silicate glasses failed against redox potentials in melts: under 80% of pairs were in order, and changes were worse than predicting none. A melt compensates each charge and these cells don't, and the errors follow the defect's charge, by about 1 eV for each unit.", "definitions": "A level is the Fermi level at which two relaxed charges are equal in energy, whatever barrier lies between them. A vertical level keeps the atoms of its first charge, and has no attraction between electron and hole. Each method's edges are its own highest filled and lowest empty levels of the same cell with nothing added. They can be tail states, and they and the film's own traps can lie on the miscoordinated atoms that a fast quench leaves. U is the level at which a charge gains an electron less that at which it loses one. It is given only at sites where every carrier is on or beside the defect, and the spin on the Ta changes in both steps with no bond between anions made or broken, so its mean needn't be the difference of the mean levels. A carrier counts as spread if under about half of it lies in a sphere of 15 atoms' volume. So small a cell can't hold a shallow, hydrogen-like state. A state with no unpaired electron is spin-restricted. Each method has its own state of each charge, which is the lowest that it found, except that one with a spread carrier has to be 0.7 eV lower to count, and one with a carrier trapped elsewhere 0.5 eV. Charges that weren't tried can be lower, as the film itself can trap further carriers. A bond is any contact within 0.45 Å of the covalent radii's sum that no third atom bridges at over 80°. Formation energies have the Fermi level at the method's own valence edge, and exchange atoms with bcc Ta and ω-Zr. They leave out what the glass itself gained, where undoing the defect shows a gain. If the Ta held all the change, its formal valence would be the charge plus 4.", "charges_tried": ["+1", "0", "−1"], "sites": 6, "levels": [{"charges": "+1/0", "above_valence_edge_in_hse06_ev": {"mean": 4.32, "standard_deviation": 0.34, "sites": 6}, "below_conduction_edge_in_hse06_ev": {"mean": 0.95, "standard_deviation": 0.33, "sites": 6}, "above_valence_edge_by_site_in_hse06_ev": [4.18, 4.41, 4.26, 4.74, 3.77, 4.58], "above_valence_edge_in_r2scan_ev": {"mean": 3.54, "standard_deviation": 0.31, "sites": 6}}, {"charges": "0/−1", "above_valence_edge_in_hse06_ev": {"mean": 4.82, "standard_deviation": 0.23, "sites": 6}, "below_conduction_edge_in_hse06_ev": {"mean": 0.45, "standard_deviation": 0.3, "sites": 6}, "above_valence_edge_by_site_in_hse06_ev": [4.86, 4.74, 5.04, 4.44, 4.77, 5.07], "above_valence_edge_where_all_carriers_are_on_or_beside_the_defect_in_hse06_ev": {"mean": 4.93, "standard_deviation": 0.14, "sites": 4}, "above_valence_edge_in_r2scan_ev": {"mean": 3.98, "standard_deviation": 0.21, "sites": 6}, "notes_on_hse06": ["At 2 of the 6 sites a carrier lies mainly on the film's atoms beyond the defect's first neighbours at charge −1, in a trap that the film has anyway or that the defect made."]}, {"charges": "+1/−1", "above_valence_edge_in_hse06_ev": {"mean": 4.57, "standard_deviation": 0.18, "sites": 6}, "below_conduction_edge_in_hse06_ev": {"mean": 0.7, "standard_deviation": 0.22, "sites": 6}, "above_valence_edge_by_site_in_hse06_ev": [4.52, 4.58, 4.65, 4.59, 4.27, 4.82], "above_valence_edge_where_all_carriers_are_on_or_beside_the_defect_in_hse06_ev": {"mean": 4.57, "standard_deviation": 0.23, "sites": 4}, "above_valence_edge_in_r2scan_ev": {"mean": 3.76, "standard_deviation": 0.18, "sites": 6}, "notes_on_hse06": ["At 2 of the 6 sites a carrier lies mainly on the film's atoms beyond the defect's first neighbours at charge −1, in a trap that the film has anyway or that the defect made."]}], "vertical_levels": [{"from_charge": "+1", "to_charge": "0", "above_valence_edge_in_hse06_ev": {"mean": 5.11, "standard_deviation": 0.39, "sites": 3}, "below_conduction_edge_in_hse06_ev": {"mean": 0.2, "standard_deviation": 0.24, "sites": 3}, "above_valence_edge_by_site_in_hse06_ev": [5.14, null, null, null, 4.71, 5.5], "notes_on_hse06": ["At 3 of the 6 sites there is no value, as a carrier lay away from the defect, the orbital nearest the gap wasn't the defect's, the changed state wasn't found on it, or a calculation failed. The mean leaves such sites out.", "At 1 of the 6 sites it lies within the conduction band."]}, {"from_charge": "0", "to_charge": "+1", "above_valence_edge_in_hse06_ev": {"mean": 3.19, "standard_deviation": 0.26, "sites": 6}, "below_conduction_edge_in_hse06_ev": {"mean": 2.08, "standard_deviation": 0.25, "sites": 6}, "above_valence_edge_by_site_in_hse06_ev": [3.18, 3.11, 3.16, 3.42, 2.78, 3.5]}, {"from_charge": "−1", "to_charge": "0", "above_valence_edge_in_hse06_ev": {"mean": 3.79, "standard_deviation": 0.31, "sites": 4}, "below_conduction_edge_in_hse06_ev": {"mean": 1.46, "standard_deviation": 0.37, "sites": 4}, "above_valence_edge_by_site_in_hse06_ev": [3.69, null, 4.09, null, 3.39, 3.99], "notes_on_hse06": ["At 2 of the 6 sites there is no value, as a carrier lay away from the defect, the orbital nearest the gap wasn't the defect's, the changed state wasn't found on it, or a calculation failed. The mean leaves such sites out."]}], "u_by_charge_in_hse06_ev": {"0": {"mean": 0.74, "standard_deviation": 0.21, "sites": 4}}, "states_in_hse06": [{"charge": "+1", "sites_where_it_is_the_lowest_of_the_charges_tried_somewhere_in_the_gap": 6, "sites_by_unpaired_electrons": {"0": 6}, "bonds_of_the_added_Ta": {"O": {"mean_number": 6.5, "mean_length_angstrom": 2.04}}, "formation_energy_in_r2scan_ev": {"mean": -0.44, "standard_deviation": 0.48, "sites": 6}}, {"charge": "0", "sites_by_where_its_carriers_lie": {"on or beside the defect": 6}, "sites_where_it_is_the_lowest_of_the_charges_tried_somewhere_in_the_gap": 5, "sites_by_unpaired_electrons": {"1": 6}, "sites_by_element_with_most_spin": {"Ta": 6}, "spin_on_the_added_Ta_where_the_state_has_unpaired_electrons": {"mean": 0.63, "standard_deviation": 0.08, "sites": 6}, "bonds_of_the_added_Ta": {"O": {"mean_number": 6.5, "mean_length_angstrom": 2.1}}, "formation_energy_in_r2scan_ev": {"mean": 3.1, "standard_deviation": 0.2, "sites": 6}}, {"charge": "−1", "sites_by_where_its_carriers_lie": {"on or beside the defect": 4, "some trapped elsewhere in the film": 2}, "sites_where_it_is_the_lowest_of_the_charges_tried_somewhere_in_the_gap": 6, "sites_by_unpaired_electrons": {"0": 5, "2": 1}, "sites_by_element_with_most_spin": {"Ta": 1}, "the_guests_spin_and_bonds_are_of": "the 4 of these sites with no carrier elsewhere", "spin_on_the_added_Ta_where_the_state_has_unpaired_electrons": {"mean": 1.12, "sites": 1}, "bonds_of_the_added_Ta": {"O": {"mean_number": 6.8, "mean_length_angstrom": 2.15}}, "formation_energy_in_r2scan_ev": {"mean": 7.08, "standard_deviation": 0.35, "sites": 6}}], "film": {"cells": 6, "atoms_in_a_cell": {"Al": 20, "O": 70, "Zr": 20}, "atoms_of_all_its_cells_by_number_of_bonds_in_r2scan": {"Al": {"4": 47, "5": 56, "6": 17}, "O": {"2": 7, "3": 295, "4": 111, "5": 7}, "Zr": {"5": 6, "6": 38, "7": 58, "8": 18}}, "density_in_r2scan_rvv10_g_per_cm3": 4.6, "static_dielectric_constant_in_r2scan": 15.85, "electronic_dielectric_constant_in_r2scan": 3.96, "gap_in_hse06_ev": 5.27, "gap_in_r2scan_ev": 4.08, "cells_found_to_trap_one_hole_stably_with_nothing_added_in_hse06": "6 of 6", "level_of_that_hole_above_valence_edge_in_hse06_ev": {"mean": 0.92, "standard_deviation": 0.11, "sites": 6}, "cells_found_to_trap_one_electron_stably_with_nothing_added_in_hse06": "6 of 6", "level_of_that_electron_above_valence_edge_in_hse06_ev": {"mean": 4.69, "standard_deviation": 0.18, "sites": 6}}, "run_times": ["a batch of r²SCAN relaxations in our DFT code, 67 runs (110 atoms): 10 to 427 s each on 16 vCPUs (AMD EPYC, Intel Xeon).", "a batch of HSE06 relaxations in our DFT code, 33 runs (110 atoms): 31 to 705 s each on 16 vCPUs (AMD EPYC).", "a batch of HSE06 single points in our DFT code, 6 runs (110 atoms): 32 to 246 s each on 16 vCPUs (AMD EPYC)."]}